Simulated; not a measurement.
{"formula": "GaAlP2", "space_group": "P-4m2", "property": "barrier to an ion's migration", "of": {"ion": "Al", "charge": 3, "mechanism": "interstitial", "path": "the easiest"}, "method": {"name": "HSE06 in a supercell, on paths from nudged elastic bands in the learned potential PET-MAD", "program": "The DFT code, with UPET 0.3.1 and ASE 3.30 for the paths", "known_error": "In our tests on 21 barriers of charged defects in insulators, nearly all of them vacancies, HSE06 missed the measured one by 0.16 eV on average and was too low in 17, where r²SCAN missed by 0.13 eV; none of those had a charge of over 2, for which supercells err more."}, "notes": ["The barrier is the least energy, above the lowest form of one isolated interstitial, at which the hops that were found join into an endless path. The energy to make the interstitial, its binding to other defects, and zero-point motion are left out.", "The supercell has 64 atoms and repeats every 10.9 Å, with the crystal's lattice held. The interstitial is made by adding Al³⁺, against a uniform background charge, so no polaron goes with it. A real interstitial may take a lower charge than that. The lattice is r²SCAN's, and HSE06's own could give another barrier. The potential has no notion of charge, so its own energies may be those of another charge.", "The potential's own figures, the hops' lengths and the size corrections come from structures that the learned potential PET-MAD relaxed and DFT didn't. The potential was trained on r²SCAN, and has no notion of charge.", "Each energy has its own size correction, for the strain between the defect and its periodic copies, which the potential finds in a cell of 320 atoms.", "HSE06 samples the supercell's whole zone with one special k-point.", "The search follows a limited number of forms and hops, and can miss a lower path.", "Fixed settings of the search for hops, unless a run says otherwise: BFGS relaxes the defect's forms to 0.015 eV/Å or for 150 steps, whichever comes first. Each hop is first relaxed halfway along, in up to 5 of the roomiest ways past the atoms in between. Only hops that may bear on a barrier, and a few more, get a band, by one of those ways. Another way gets one only if its middle lies below that band's top, so a lower way can be missed. A band starts with 5 to 9 images between its ends, and has springs of 1 eV/Å² and the improved tangent. FIRE moves it to 0.3 eV/Å or for 25 steps, and then, with its top image climbing and looser limits for the others, to 0.04 eV/Å or for 80 steps. A band that passes a resting place is split there. A top image that hasn't settled is then moved on its own, by BFGS. A hop is given up if its ends relax to other places, if over 0.12 eV/Å is left on its top image, or if an atom jumps over 2.2 Å between images. In a larger cell BFGS relaxes each form and saddle to 0.01 eV/Å or for 110 steps, with a saddle kept from moving along its band. Any band still running 120 minutes into the search is stopped, and so is any relaxation at 180 minutes.", "Fixed settings of DFT's correction of a hop: it takes up to 10 quasi-Newton steps, which start from the potential's force constants and move no atom over 0.2 Å. They end once the next is predicted to change the energy by under 0.02 eV, or 0.06 after the last that is allowed, and that change is added. A saddle whose first forces reach 0.15 eV/Å (rms) is also tested by a step off it, if any step is left. HSE06 takes its own such steps after the semilocal functional's, from that one's geometry and force constants wherever it has settled the cell.", "The remaining notes are on the crystal's structure and ground state.", "The gap in r²SCAN is typically 20 to 30% too narrow, by our tests."], "values": {"barrier_eV": 1.28, "path_crosses_the_crystal": "in the ab plane", "hops_calculated_in_DFT": [{"between": "form B and form C", "length_Å": 2.3, "direction": "along ⟨201⟩", "saddle_above_the_lowest_form_eV": 1.28}, {"between": "form A and form C", "length_Å": 2.42, "direction": "along ⟨201⟩", "saddle_above_the_lowest_form_eV": 1.38}], "energy_above_the_lowest_form_eV": {"form A": 0.0, "form B": 0.04}, "neighbours_of_the_moving_ion": {"at_the_limiting_saddle": "3 P at 2.33 Å and 2 Ga at 2.59 Å", "nearest_other_atom_there": "Al at 2.60 Å", "nearest_P_there_had_they_not_moved": "2.30 to 2.34 Å"}, "size_correction_in_the_barrier_eV": 0.01, "by_the_learned_potential_alone": {"barrier_eV": 1.22, "energies_along_the_limiting_hop_without_size_correction_eV": [0.15, 0.4, 0.97, 1.21, 1.05, 0.73, 0.64], "limiting_hop_bows_by_Å": 0.0}}, "structure": {"cell": {"a": 3.867, "c": 5.464}, "sites": [["Ga", "1a", 0, 0, 0], ["Al", "1c", 0.5, 0.5, 0.5], ["P", "2g", 0, 0.5, 0.2501]], "relaxed_in": "r²SCAN", "starting_structure": "a calculated one from the Materials Project"}, "ground_state": {"method": "r²SCAN", "program": "dft", "energy_above_hull_meV_per_atom": 4, "magnetic_order": "none"}, "notes_on_the_results": {"notes": ["As the potential relaxes it, without DFT, the interstitial can rest in several forms. Form A is at (0.00, 0.00, 0.50), with 4 P at 2.37 Å and 2 Ga at 2.89 Å. Form B, which is 0.12 eV higher, is at (0.50, 0.50, 0.00), with 4 P at 2.36 Å and 4 Ga at 2.90 Å. Form C, which is 0.74 eV higher, is at (0.50, 0.00, 0.23), with 2 Ga at 2.57 Å and 6 P at 2.62 to 2.81 Å.", "For comparison, r²SCAN by the DFT code puts the limiting saddle 1.26 eV above the same form of the interstitial, with the same correction for the cell's size, where HSE06 has 1.28.", "On the interstitial as r²SCAN had relaxed it, HSE06 found forces of 0.05 eV/Å (rms), for which the change from relaxing, under 0.02 eV, was only estimated. On the saddle as r²SCAN had relaxed it, HSE06 found forces of 0.06 eV/Å (rms), and took 1 step, which moved atoms by up to 0.10 Å.", "Of 4 candidate hops, the potential has a finished band for each. With no correction for the cell's size, it has the limiting hop's top at 1.21 eV. The lowest hops that this calculation left to the potential are one from form C to form C, in which 2 atoms move together, by 2.42 and 2.42 Å, with its top at 1.56 eV; one from form C to form C, in which 2 atoms move together, by 2.43 and 2.42 Å, at 1.66 eV.", "HSE06's barrier was sought only for the easiest path. In the semilocal functional, the easiest path takes 1.26 eV, and joining hops into one network in all three directions takes 1.37 eV, by a calculation that rests partly on structures which only the potential relaxed.", "In the supercell the potential has 1.21 eV for the saddle that limits its own easiest path, and on the same structures, with no atom moved, a second potential, PET-OMat, has 1.24 eV."]}, "run_times": {"this_property": ["HSE06 single point, 6 runs: from 5 s (4 atoms, 64 k-points) to 48 s (65 atoms, 1 k-point, charged cell) on 16 vCPUs (AMD EPYC), summing to 3.9 min.", "r²SCAN single point, 11 runs: from 5 s (4 atoms, 64 k-points) to 24 s (65 atoms, 1 k-point, charged cell) on 4 vCPUs (AMD EPYC), summing to 3.3 min.", "The learned potential PET-MAD, relaxations and nudged elastic bands for an interstitial's hops, then single points of the smaller cell in PET-OMat (65 atoms, at least 4 paths, minima and saddles relaxed again with 321 atoms): 71 s on 16 vCPUs (Intel Xeon).", "The learned potential PET-MAD, finite-difference Hessian to precondition DFT's steps, 4 runs (65 atoms): 39 to 49 s each on 4 vCPUs, summing to 2.9 min.", "Together these used 1.8 vCPU-hours."]}}